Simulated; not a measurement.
{"formula": "CrFe2Rh", "space_group": "I-4m2", "property": "relaxed structure and formation energy", "method": {"name": "r²SCAN", "program": "dft", "known_error": "On magnetic metals in our tests, it missed measured formation enthalpies by 0.08 eV per atom and volumes by 2% on average. Its competing phases and elements may have used any of our builds. Put on one zero, their energies agreed within 0.13 meV per atom in nine of ten, but about one magnetic run in fifty ended in another state."}, "notes": ["A learned potential took the relaxation's first steps, and DFT finished it. No distortion of lower symmetry was looked for, except any that an order of spins or orbitals brings, so the crystal may be unstable against one.", "The hull is built from a list of measured and predicted phases of these elements, in the same method. Most of those were relaxed by a learned potential and then loosely by DFT, which in a few left the potential's cell as it was.", "In our tests the cohesive energies of 22 transition metals missed by 0.4 eV per atom on average, and a compound carries its elements' errors in proportion.", "The states at the Fermi level are averaged over about 0.1 eV.", "A label such as Fe1 counts that element's sites, in the structure's order.", "The formation energy is relative to antiferromagnetic bcc Cr, ferromagnetic bcc Fe and fcc Rh.", "Our list of phases has no other structure of this formula, so none was compared.", "r²SCAN puts the magnetic metals Cr, Fe and Co too low in energy beside many of their compounds, so one that has been made can seem unstable, most of all where that element is among its competing phases. In our tests, the formation energies of CoSb, Co₂P, Zr₂Co, HfCo₂, FeGe, FeSi and Cr₃Si lay about 0.1 to 0.2 eV per atom above measured ones, but those of Pt's alloys with Cr or Fe (CrPt₃, FePt, FePt₃ and Fe₃Pt) lay about as far below.", "r²SCAN can give a metal moments that are too large, or that the real one lacks, and can choose the wrong order."], "values": {"formation_energy_eV_per_atom": -0.037, "energy_above_hull_meV_per_atom": 110, "cohesive_energy_eV_per_atom": 4.6, "band_gap_eV": 0.0, "states_at_fermi_level_per_eV_per_atom": 0.6, "unenhanced_sommerfeld_coefficient_mJ_per_K2_per_mol_of_atoms": 1.41, "density_g_per_cm3": 8.53, "volume_Å3_per_atom": 12.98, "magnetic_order": "ferrimagnetic", "kind_of_order_is_decided_in_this_method": true, "net_moment_μB_per_formula_unit": 3.14, "dimensions_of_bonding": 3, "is_polar": false, "nearest_neighbours_Å": {"Cr–Fe": 2.62, "Fe–Rh": 2.62}, "neighbours": {"Cr": "8 Fe (4 at 2.62 and 4 at 2.65 Å) and 4 Rh at 2.65 Å [cuboctahedron]", "Fe1": "4 Cr at 2.62 Å, 4 Fe at 2.65 Å and 4 Rh at 2.65 Å [cuboctahedron]", "Fe2": "4 Rh at 2.62 Å, 4 Cr at 2.65 Å and 4 Fe at 2.65 Å [cuboctahedron]", "Rh": "8 Fe (4 at 2.62 and 4 at 2.65 Å) and 4 Cr at 2.65 Å [cuboctahedron]"}, "shortest_distances_of_other_pairs_Å": {"Cr–Cr": 3.7, "Rh–Rh": 3.7}, "lowest_mixture_of_other_formulas": [{"formula": "Fe5Rh3", "space_group": "Cmmm", "share_of_atoms": 0.5, "formation_energy_eV_per_atom": -0.212, "structure_is_from": "Alexandria"}, {"formula": "Fe3Rh", "space_group": "P4/mmm", "share_of_atoms": 0.25, "formation_energy_eV_per_atom": -0.165, "structure_is_from": "Alexandria"}, {"formula": "Cr", "share_of_atoms": 0.25}], "energy_above_that_mixture_meV_per_atom": 110}, "structure": {"cell": {"a": 3.702, "c": 7.578}, "sites": [["Cr", "2a", 0, 0, 0], ["Fe", "2b", 0, 0, 0.5], ["Fe", "2c", 0, 0.5, 0.25], ["Rh", "2d", 0, 0.5, 0.75]], "relaxed_in": "r²SCAN", "before_relaxation": {"source": "a calculated one from the Alexandria database", "space_group": "I-4m2", "cell": {"a": 3.672, "c": 7.462}, "sites": [["Cr", "2a", 0, 0, 0], ["Fe", "2b", 0, 0, 0.5], ["Fe", "2c", 0, 0.5, 0.25], ["Rh", "2d", 0, 0.5, 0.75]]}}, "run_times": {"relaxation_and_ground_state": ["The learned potential PET-OMat, first guess at the structure, which DFT may not use (4 atoms): 9 s on 4 vCPUs (AMD EPYC).", "r²SCAN single point (4 atoms, 200 k-points, spin-polarised): 1.8 min on 4 vCPUs (Intel Xeon).", "r²SCAN relaxation (4 atoms, 800 k-points, spin-polarised, 6 steps): 28 s on 4 vCPUs (Intel Xeon).", "r²SCAN relaxation, 3 runs (spin-polarised): from 20 s (8 atoms, 392 k-points, 2 steps) to 61 s (8 atoms, 384 k-points, 8 steps) on 16 vCPUs (Intel Xeon), summing to 1.9 min.", "r²SCAN single point, 14 runs (light settings): from 7 s (4 atoms, 600 k-points) to 70 s (8 atoms, 300 k-points, spin-polarised) on 4 vCPUs (Intel Xeon), summing to 5.9 min.", "r²SCAN single point (8 atoms, 882 k-points, spin-polarised): 25 s on 16 vCPUs (Intel Xeon).", "r²SCAN single point with band energies (4 atoms, 3,888 k-points, bands at 336 k-points, spin-polarised): 21 s on 16 vCPUs (Intel Xeon).", "Together these used 76 vCPU-minutes."]}}